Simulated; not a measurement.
{"conductor": "Ta2Si (CuAl2 type)", "space_group": "I4/mcm (140)", "shape": "a free-standing (100) film with both faces ending in Si", "atoms_in_the_bare_cut's_repeat": "Ta12Si8", "nominal_thickness_nm_at_r²SCAN's_lattice": 1.03, "series": ["The (100) films of Ta2Si (CuAl2 type) with both faces ending in Si", "Conductors' bare films of about 1.15 nm in thickness"], "about": "The ballistic conductance counts the channels that are open along the current, with the atoms at rest. It's the most that this perfect periodic structure could pass, with ideal contacts, and isn't a resistivity: a real line conducts far less once it's longer than a mean free path, and roughness can scatter its surface's states most.", "method": "Plane-wave PAW DFT in VASP, in r²SCAN, PBEsol, RPBE and PBEsol+SOC, at 450 eV, with the datasets Si and Ta_pv, about 15 Å of vacuum and no dipole correction. The structure is r²SCAN's, and in PBEsol and RPBE it's scaled evenly to that method's own bulk volume, without being relaxed again. PBEsol+SOC adds spin–orbit coupling to PBEsol's converged potential, without further self-consistency. The self-consistent run, which gives the work function, has a Gaussian smearing of 0.06 eV, and k-points that span 60 Å or more. In its fixed potential we took the bands and their slopes at 72 k-points in r²SCAN. Our own script then continued each level linearly across its cell of that mesh, found the chemical potential at 300 K, and averaged the number of open channels over the electrons' energies. The bulk's values are calculated likewise, along the same direction. The nominal thickness is that of a layer that holds the conductor's atoms at the bulk's mean volume for an atom. The excess energy is at 0 K, over as much of the bulk crystal as its atoms make, with the rest as diamond Si. That is a lower bound, as the conductor may form a richer compound before it can stand beside that element. 1 fΩ m² is 10⁻¹⁵ Ω m², and one quantum is 77.5 µS.", "structure_found_by": "It's a flat cut through the crystal. It keeps r²SCAN's bulk lattice along its plane, in the shortest repeat. PBEsol relaxed all its atoms, both as cut and from a shaken start with no symmetry. The shaken one ended no lower, to within 7 meV, so r²SCAN then relaxed the other. Longer repeats and other packings weren't searched, so it needn't be the lowest form, and a real film might reconstruct or break up. r²SCAN's relaxation has 0.1 eV of smearing, and k-points that span 40 Å or more. With those it also tried a start with parallel moments and one with mixed signs. No moment of 0.1 μB stayed that lowers the cell by 3 meV, so the final runs start with no spin.", "tests": "Our sums gave free electrons' exact conductance within 1% in one, two and three dimensions, but they can miscount at a node or a small gap, usually upwards, unless the mesh there is very fine. Several metals' bulk conductances are within about 1% of those that a second code, our DFT code, gave by another method, and CoSi's and CuAl2's within 3%. A finer mesh moved most tested bulks' by at most about 1%. In seven films, of Cu, Ru, Mo, NiAl, MoP, CoSi and NbAs, a cutoff of 600 eV, 5 Å more vacuum, denser k-points or a finer mesh for the bands moved r²SCAN's conductance by at most 1.1%, its excess energy by 0.4% and its work function by 0.03 eV (0.7%). ", "lab_check": "The conductance hasn't been checked against measurements. The work functions missed our check, on 24 clean faces of ten elements, in films of 1.5 nm or more, against Derry, Kern and Worth's recommended values (as arXiv:1902.07811 quotes them). On average r²SCAN's were 0.28 eV (5.9%) off, PBEsol's 0.20 eV (4.2%) and RPBE's 0.41 eV (8.7%), mostly too low, where our mark was 5%. Their changes between faces were 38 to 43% off, against a mark of 35%, though about 89% had the right sign.", "results": {"r²SCAN": {"ballistic_conductance_along": {"[001]": {"in_quanta_of_2e2_over_h_per_nm_of_width": 7.12, "per_area_of_the_cross_section_per_fOhm_m2": 0.536, "the_bulk's_per_fOhm_m2": 0.518, "over_the_bulk's": 1.03, "quanta_with_the_chemical_potential_shifted_by_eV": {"-0.2": 7.46, "-0.1": 7.73, "+0.1": 6.84, "+0.2": 7.14}, "conductivity_over_the_bulk's_if_all_states_had_one_lifetime": 1.16}, "[010]": {"in_quanta_of_2e2_over_h_per_nm_of_width": 3.84, "per_area_of_the_cross_section_per_fOhm_m2": 0.289, "the_bulk's_per_fOhm_m2": 0.412, "over_the_bulk's": 0.703, "quanta_with_the_chemical_potential_shifted_by_eV": {"-0.2": 4.89, "-0.1": 4.33, "+0.1": 4.12, "+0.2": 5.39}, "conductivity_over_the_bulk's_if_all_states_had_one_lifetime": 0.585}}, "density_of_states_at_the_chemical_potential_per_eV_and_atom_of_the_conductor": 0.389, "the_bulk's_density_of_states": 0.48, "work_function_eV": 4.56, "excess_energy_eV_per_atom": 0.432, "excess_energy_per_nominal_surface_J_m2": 2.22}, "PBEsol": {"lengths_scaled_by": 0.9956, "ballistic_conductance_along": {"[001]": {"in_quanta_of_2e2_over_h_per_nm_of_width": 7.1, "per_area_of_the_cross_section_per_fOhm_m2": 0.537, "the_bulk's_per_fOhm_m2": 0.501, "over_the_bulk's": 1.07, "quanta_with_the_chemical_potential_shifted_by_eV": {"-0.2": 8.13, "-0.1": 7.72, "+0.1": 6.98, "+0.2": 7.35}, "conductivity_over_the_bulk's_if_all_states_had_one_lifetime": 1.19}, "[010]": {"in_quanta_of_2e2_over_h_per_nm_of_width": 3.83, "per_area_of_the_cross_section_per_fOhm_m2": 0.29, "the_bulk's_per_fOhm_m2": 0.395, "over_the_bulk's": 0.733, "quanta_with_the_chemical_potential_shifted_by_eV": {"-0.2": 5.26, "-0.1": 4.35, "+0.1": 4.25, "+0.2": 5.6}, "conductivity_over_the_bulk's_if_all_states_had_one_lifetime": 0.606}}, "density_of_states_at_the_chemical_potential_per_eV_and_atom_of_the_conductor": 0.423, "the_bulk's_density_of_states": 0.499, "work_function_eV": 4.58, "excess_energy_eV_per_atom": 0.437, "excess_energy_per_nominal_surface_J_m2": 2.26}, "RPBE": {"lengths_scaled_by": 1.009, "ballistic_conductance_along": {"[001]": {"in_quanta_of_2e2_over_h_per_nm_of_width": 7.17, "per_area_of_the_cross_section_per_fOhm_m2": 0.535, "the_bulk's_per_fOhm_m2": 0.497, "over_the_bulk's": 1.08, "quanta_with_the_chemical_potential_shifted_by_eV": {"-0.2": 7.47, "-0.1": 7.53, "+0.1": 6.87, "+0.2": 7.18}, "conductivity_over_the_bulk's_if_all_states_had_one_lifetime": 1.21}, "[010]": {"in_quanta_of_2e2_over_h_per_nm_of_width": 3.71, "per_area_of_the_cross_section_per_fOhm_m2": 0.277, "the_bulk's_per_fOhm_m2": 0.401, "over_the_bulk's": 0.692, "quanta_with_the_chemical_potential_shifted_by_eV": {"-0.2": 4.82, "-0.1": 4.2, "+0.1": 4.22, "+0.2": 5.69}, "conductivity_over_the_bulk's_if_all_states_had_one_lifetime": 0.572}}, "density_of_states_at_the_chemical_potential_per_eV_and_atom_of_the_conductor": 0.432, "the_bulk's_density_of_states": 0.529, "work_function_eV": 4.43, "excess_energy_eV_per_atom": 0.38, "excess_energy_per_nominal_surface_J_m2": 1.91}, "PBEsol+SOC": {"lengths_scaled_by": 0.9956, "ballistic_conductance_along": {"[001]": {"in_quanta_of_2e2_over_h_per_nm_of_width": 6.28, "per_area_of_the_cross_section_per_fOhm_m2": 0.475, "the_bulk's_per_fOhm_m2": 0.324, "over_the_bulk's": 1.46, "quanta_with_the_chemical_potential_shifted_by_eV": {"-0.2": 6.53, "-0.1": 6.31, "+0.1": 5.77, "+0.2": 6.09}, "conductivity_over_the_bulk's_if_all_states_had_one_lifetime": 1.52}, "[010]": {"in_quanta_of_2e2_over_h_per_nm_of_width": 3.34, "per_area_of_the_cross_section_per_fOhm_m2": 0.253, "the_bulk's_per_fOhm_m2": 0.257, "over_the_bulk's": 0.983, "quanta_with_the_chemical_potential_shifted_by_eV": {"-0.2": 4.05, "-0.1": 3.72, "+0.1": 3.42, "+0.2": 4.05}, "conductivity_over_the_bulk's_if_all_states_had_one_lifetime": 0.776}}, "density_of_states_at_the_chemical_potential_per_eV_and_atom_of_the_conductor": 0.439, "the_bulk's_density_of_states": 0.335}}, "agreement_on_the_conductance_per_area": {"[001]": {"range_across_methods_as_percent_of_their_mean": 12, "it_is": "within 3% of the bulk's in at least one method"}, "[010]": {"range_across_methods_as_percent_of_their_mean": 13, "it_is": "within 3% of the bulk's in at least one method"}}, "inside_the_film": {"about": "In r²SCAN. The shares of the conductance along [001] weigh each state by its projections on the atoms' spheres, which favour d orbitals.", "layers": 10, "spacings_of_the_top_layers_in_the_bulk_and_here_A": [[1.01, 1.05], [1.066, 0.998], [1.01, 1.037]], "percent_of_the_conductance_by_layer_from_the_top": [["Si2", 3.5], ["Ta2", 16.1], ["Ta2", 15.1], ["Si2", 1.4], ["Ta2", 13.9], ["Ta2", 13.9], ["Si2", 1.4], ["Ta2", 15.1], ["Ta2", 16.1], ["Si2", 3.5]]}, "structure_in_r²SCAN": {"repeat_A": [[5.0566, 0.0, 0.0], [0.0, 6.17, 0.0]], "currents'_directions": {"[001]": [1.0, 0.0, 0.0], "[010]": [0.0, -1.0, 0.0]}, "atoms_A": [["Si", 3.792, 3.085, 7.552], ["Si", 6.321, 3.085, 7.552], ["Ta", 7.585, 5.143, 8.602], ["Ta", 5.057, 1.027, 8.602], ["Ta", 5.057, 4.147, 9.6], ["Ta", 7.585, 2.023, 9.6], ["Si", 6.321, 0.0, 10.636], ["Si", 3.792, 0.0, 10.636], ["Ta", 5.057, 2.095, 11.572], ["Ta", 7.585, 4.075, 11.572], ["Ta", 7.585, 0.99, 12.728], ["Ta", 5.057, 5.18, 12.728], ["Si", 3.792, 3.085, 13.664], ["Si", 6.321, 3.085, 13.664], ["Ta", 7.585, 5.108, 14.7], ["Ta", 5.057, 1.062, 14.7], ["Ta", 5.057, 4.112, 15.698], ["Ta", 7.585, 2.058, 15.698], ["Si", 6.321, 0.0, 16.748], ["Si", 3.792, 0.0, 16.748]]}, "run_times": ["r²SCAN relaxation of a bulk crystal, in VASP, 4 runs (2 to 6 atoms): 14 to 229 s each on 16 vCPUs (AMD EPYC, Intel Xeon).", "r²SCAN bands of a bulk crystal, in VASP (6 atoms): 368 s on 32 vCPUs (Intel Xeon).", "PBEsol relaxation of a bulk crystal, in VASP, 4 runs (2 to 6 atoms): 5 to 175 s each on 16 vCPUs (Intel Xeon).", "PBEsol bands of a bulk crystal, in VASP (6 atoms): 208 s on 32 vCPUs (Intel Xeon).", "RPBE relaxation of a bulk crystal, in VASP, 4 runs (2 to 6 atoms): 10 to 297 s each on 16 vCPUs (AMD EPYC, Intel Xeon).", "RPBE bands of a bulk crystal, in VASP (6 atoms): 155 s on 32 vCPUs (AMD EPYC).", "PBEsol bands with spin–orbit coupling of a bulk crystal, in VASP (6 atoms): 788 s on 32 vCPUs (Intel Xeon).", "PBEsol relaxation of a film, in VASP, 2 runs (20 atoms): 254 to 544 s each on 32 vCPUs (AMD EPYC).", "r²SCAN relaxation of a film, in VASP (20 atoms): 815 s on 32 vCPUs (AMD EPYC).", "r²SCAN single point of a film, in VASP, 2 runs (20 atoms): 446 to 697 s each on 32 vCPUs (AMD EPYC, Intel Xeon).", "r²SCAN bands of a film, in VASP (20 atoms): 974 s on 32 vCPUs (AMD EPYC).", "r²SCAN single point of a bulk crystal, in VASP, 2 runs (2 to 6 atoms): 27 to 521 s each on 16 vCPUs (AMD EPYC).", "PBEsol bands of a film, in VASP (20 atoms): 583 s on 32 vCPUs (Intel Xeon).", "PBEsol single point of a bulk crystal, in VASP, 2 runs (2 to 6 atoms): 9 to 141 s each on 16 vCPUs (Intel Xeon).", "RPBE bands of a film, in VASP (20 atoms): 921 s on 32 vCPUs (AMD EPYC).", "RPBE single point of a bulk crystal, in VASP, 2 runs (2 to 6 atoms): 9 to 164 s each on 16 vCPUs (AMD EPYC).", "PBEsol bands with spin–orbit coupling of a film, in VASP (20 atoms): 2,205 s on 32 vCPUs (Intel Xeon)."]}